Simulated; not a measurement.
{"formula": "AgAuSe2", "space_group": "P2_1/c", "property": "optical response and colour of a metal", "method": {"name": "r²SCAN", "program": "dft", "known_error": "In our tests on 21 metals, its reflectance near 633 nm missed the measured one by 4 percentage points in the median, but by 19 to 28 in copper, TiN and AuAl₂, and in an earlier test by 38 in VN."}, "notes": ["The spectrum is that of independent particles, without local fields or spin–orbit coupling. The free electrons' damping isn't calculated, but taken as 0.1 eV. The transitions between bands are smeared by 0.1 eV, and their lifetimes, which would smooth peaks and dips, are left out.", "A reflectance is a flat surface's at normal incidence, and the colour is that of its mirror reflection in daylight. They and ε are means over polarisations. The film is free-standing and has that mean ε, and the sunlight is AM1.5G. The sphere is far smaller than the wavelength, and a value for a range is a mean over photon energy.", "r²SCAN puts the filled d bands of Ag and Au too high, so any transitions from them begin too low, in a true metal by some tenths of an eV.", "The lowest plasmon is taken as the first energy at which ε₁ rises through zero with an ε₂ under 2, or under 5 if that zero is sharp. The strongest peak of energy loss can lie far higher. Over 8 eV ε₁ often grazes zero, so the plasmon can be many eV wide, and another zero could have counted. Its energy hasn't been tested against measurement.", "The remaining notes are on the crystal's structure and ground state.", "r²SCAN puts Cu's and Ag's filled d levels too high, so such a compound's gap is typically 0.6 to 1.1 eV too narrow, and can close."], "caution": "The crystal's structure or ground state is in some doubt; see the notes after the results.", "structure": {"cell": {"a": 6.399, "b": 4.638, "c": 6.557, "beta": 109.59}, "sites": [["Ag", "2a", 0, 0, 0], ["Au", "2d", 0.5, 0, 0.5], ["Se", "4e", 0.2703, 0.135, 0.738]], "relaxed_in": "r²SCAN", "starting_structure": "a calculated one, made by putting other elements into a structure from the Materials Project or the Crystallography Open Database and relaxing it with the learned potential PET-OMat"}, "values": {"unscreened_plasma_energy_of_free_electrons_eV": 2.1, "least_unscreened_plasma_energy_over_polarisations_eV": 1.22, "polarisation_of_plasmon_and_onset": "in the direction in which the crystal conducts best", "lowest_plasmon_eV": 12.43, "interband_onset_eV": null, "reflectance_percent": {"450 nm": 37, "550 nm": 45, "633 nm": 48, "650 nm": 49}, "permittivity_at_633_nm": {"ε1": 3.1, "ε2": 12}, "interband_ε2": {"0.5 eV": 6.2, "0.75 eV": 9.4, "1 eV": 34, "1.25 eV": 25, "1.5 eV": 14, "2 eV": 12, "3 eV": 7.0, "5 eV": 8.7}, "colour_CIELAB": {"L*": 73, "a*": 0, "b*": 8, "C*": 8}, "sunlight_absorbed_by_an_opaque_piece_percent": 54, "daylight_through_a_10_nm_film_percent": 36, "width_of_hyperbolic_range_eV": 0.28, "absorption_of_a_small_sphere_in_water_um2_per_um3": {"400 to 700 nm": 20, "700 to 1350 nm": 3.1}, "mean_interband_ε2_from_800_to_2500_nm": 19}, "ground_state": {"method": "r²SCAN", "program": "dft", "energy_above_hull_meV_per_atom": 19, "magnetic_order": "none"}, "notes_on_the_results": {"notes": ["The free electrons' plasma energy is 2.10 eV (3.2 at 28° from c, 1.3 along b and 1.2 at 47° from a). The plasmon is given for light polarised in the direction in which the crystal conducts best. That polarisation's ε₁ first rises through zero at 0.45 eV, but with an ε₂ of 27 that is too damped to count as a plasmon. The lowest zero that is sharp, or has little loss, is the plasmon at 12.43 eV.", "Up to 8 eV, the mean ε₂ of the transitions between bands has local peaks of 37 at 1.1 eV and 9.8 at 5.3 eV. For light polarised in the direction in which the crystal conducts best, the ε₂ of the transitions between bands is already over 1 at 0.3 eV, the lowest energy that is looked at, so no onset is given. A clear window, in which it stays under 1 just above the plasmon, is looked for only where the plasmon lies under 5 eV.", "At 633 nm, by axis, ε is −9.5 + 12i at 29° from a, 8.0 + 11i along b and 11 + 14i at 49° from c. Depending on the polarisation, the reflectance runs from 38 to 64%, a contrast of 26 points.", "Between 0.5 and 5 eV, a small sphere of it in water absorbs with its most prominent peak at 2.72 eV, where its cross-section for each volume is 31 μm² per μm³ and ε is −1.4 + 5.4i for the polarisation that absorbs most. The sphere's plasmon needs ε₁ near −3.5 and a small ε₂.", "From 1.43 eV to 1.71 eV the crystal is hyperbolic: ε₁ is negative for one polarisation and positive for another, and in both larger in size than ε₂. The loss matters least at 1.60 eV, where ε is −20 + 17i at 29° from a and 19 + 12i at 49° from c. Its lower end is set by the negative ε₁, and just beyond it ε is −30 + 30i at 30° from a. Its upper end is set by the negative ε₁, and just beyond it ε is −14 + 14i at 29° from a.", "The remaining notes are on the crystal's structure and ground state.", "The crystal lies 19 meV per atom above another structure of this formula, one from Alexandria in space group C2/m."]}, "run_times": {"this_property": ["r²SCAN single point with independent-particle optics (8 atoms, 320 k-points, 80-point k-mesh for the optics, 123 bands, k·p interpolation between the k-points): 75 s on 4 vCPUs (AMD EPYC)."]}}